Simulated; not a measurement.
{"formula": "RaHg4", "space_group": "I4/mmm", "property": "electric field gradients and quadrupole couplings", "method": {"name": "r²SCAN", "program": "dft", "known_error": "These runs use's own PAW data, which differ from the ground state's."}, "notes": ["The gradients are for atoms at rest. Vzz is the tensor's principal value of largest size. A coupling is the size of eQVzz/h, for the isotope's tabulated quadrupole moment Q (Stone, IAEA, INDC(NDS)-0833, 2021).", "Spin–orbit coupling is left out, which can move the gradients at and beside Hg. In our tests it moved some heavy elements' by next to nothing, and Bi's in Bi₂Se₃ by over half.", "We haven't compared a gradient at Ra and Hg with measurement, so the known error doesn't cover it.", "The remaining notes are on the crystal's structure and ground state.", "Nearly all the compounds of Ra from which the hull is built are copies of like elements' compounds, so a missing competing phase is likelier than usual."], "caution": "Some of these results are doubtful; see the notes after them.", "values": {"sites": {"Ra": {"Vzz_1e21_V_per_m2": -9.24, "asymmetry": 0.0}, "Hg": {"Vzz_1e21_V_per_m2": 13.0, "asymmetry": 0.6, "Vzz_axis": "along c", "isotope": "201Hg", "quadrupole_coupling_size_MHz": 122, "highest_NQR_line_MHz": 64.6}}}, "structure": {"cell": {"a": 7.241, "c": 5.772}, "sites": [["Ra", "2a", 0, 0, 0], ["Hg", "8j", 0.2001, 0.5, 0]], "relaxed_in": "r²SCAN", "starting_structure": "a guess, made by putting other elements into another crystal's structure, with its cell estimated from like compounds, by learned potentials and a fit to DFT's volumes"}, "ground_state": {"method": "r²SCAN", "program": "dft", "energy_above_hull_meV_per_atom": 0, "magnetic_order": "none"}, "notes_on_the_results": {"notes": ["At Ra, a coarser mesh of k-points may change the gradient by up to a quarter, or by 0.04 × 10²¹ V/m² where it is small.", "The remaining notes are on the crystal's structure and ground state.", "The crystal's relaxation began in space group I4/m with 5 atoms in the primitive cell, and ended within 0.03 Å of the higher symmetry of space group I4/mmm."]}, "run_times": {"this_property": ["r²SCAN single point with electric field gradients (5 atoms, 2,592 k-points): 67 s on 4 vCPUs (Intel Xeon).", "r²SCAN single point with electric field gradients on a coarser k-mesh as a check (5 atoms, 1,215 k-points): 21 s on 4 vCPUs (Intel Xeon).", "Together these used 5.9 vCPU-minutes."]}}